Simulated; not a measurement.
{"formula": "ScNi2B2", "space_group": "I4/mmm", "property": "electric field gradients and quadrupole couplings", "method": {"name": "r²SCAN", "program": "our DFT code", "known_error": "In our tests on 74 crystals, none a known magnet or with a U, 83 quadrupole couplings lay typically 10% from the measured ones, but small ones can be far off, and in four salts with nearly degenerate d orbitals Fe's Mössbauer splittings were mostly 1.6 to 3 times too large."}, "notes": ["The gradients are for atoms at rest. Vzz is the tensor's principal value of largest size. A coupling is the size of eQVzz/h, for the isotope's tabulated quadrupole moment Q (Stone, IAEA, INDC(NDS)-0833, 2021).", "The gradient at Ni is less sure than the known error says. In our repeats of gradients over 0.3 × 10²¹ V/m² that passed our other checks, our DFT code's and VASP's sizes differed by over a quarter at 17 of 48 sites of Ni and 12 of 44 of Ir, against 4% of all others.", "The gradients are those of the magnetic state, whose order, uneven filling of the orbitals or slight distortion can give a site a gradient or an asymmetry that the structure's symmetry forbids. Where it makes a site's atoms differ, the largest is given. An NQR line leaves out the hyperfine field of that order, which would split it."], "caution": "Some of these results are doubtful; see the notes after them.", "values": {"sites": {"Sc": {"Vzz_1e21_V_per_m2": -0.88, "asymmetry": 0.0, "isotope": "45Sc", "quadrupole_coupling_size_MHz": 4.66, "highest_NQR_line_MHz": 0.999}, "Ni": {"Vzz_1e21_V_per_m2": -0.48, "asymmetry": 0.0, "isotope": "61Ni", "quadrupole_coupling_size_MHz": 1.86, "highest_NQR_line_MHz": 0.932}, "B": {"Vzz_1e21_V_per_m2": -0.27, "asymmetry": 0.0, "Vzz_axis": "along c (towards a neighbouring B)", "isotope": "11B", "quadrupole_coupling_size_MHz": 0.265, "highest_NQR_line_MHz": 0.132}}}, "structure": {"cell": {"a": 3.43, "c": 8.587}, "sites": [["Sc", "2a", 0, 0, 0], ["Ni", "4d", 0, 0.5, 0.25], ["B", "4e", 0, 0, 0.3945]], "relaxed_in": "r²SCAN", "starting_structure": "a calculated one from the Alexandria database"}, "ground_state": {"method": "r²SCAN", "program": "our DFT code", "energy_above_hull_meV_per_atom": 17, "magnetic_order": "ferromagnetic", "kind_of_order_is_decided_in_this_method": false}, "notes_on_the_results": {"notes": ["By Löwdin's projections, B's p orbital along the axis of Vzz holds 0.94 electrons, and the two across it 0.96 each on average. These counts move charge from anions to cations, so they compare only between sites with like neighbours, and to about 0.03 electron. In our tests an imbalance of under 0.2 electron followed the gradient poorly.", "At Sc and Ni, a coarser mesh of k-points may change the gradient by up to a quarter, or by 0.04 × 10²¹ V/m² where it is small.", "The remaining notes are on the crystal's structure and ground state.", "The magnetic order is undecided, since the lowest states are too close to rank with confidence. DFT often gives a metal weak moments that the real one lacks, so this one's may not be real."]}, "run_times": {"this_property": ["Our DFT code, r²SCAN single point with electric field gradients (5 atoms, 7,776 k-points, spin-polarised): 45 s on 16 vCPUs (AMD EPYC).", "Our DFT code, r²SCAN single point with electric field gradients (5 atoms, 4,000 k-points, spin-polarised): 87 s on 4 vCPUs (AMD EPYC).", "Our DFT code, r²SCAN single point (5 atoms, 1,600 k-points, spin-polarised): 40 s on 4 vCPUs (AMD EPYC).", "Together these used 20 vCPU-minutes."]}}